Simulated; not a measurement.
{"formula": "CsCoVF6", "space_group": "P-1", "property": "band gap", "method": {"name": "HSE06, without phonons or spin–orbit coupling", "program": "dft", "known_error": "In our tests on 44 magnetic insulators of 3d metals, HSE06 missed the measured gap, mostly an edge of absorption, by 0.7 eV on average, and was usually too wide."}, "notes": ["The least direct gap is taken within one spin.", "Excitations within a partly filled d shell can absorb light far below this gap.", "Coordinates of k are in the reciprocal axes of the conventional cell.", "The remaining notes are on the crystal's structure and ground state.", "The crystal's structure is within 0.1 Å of space group C2/m.", "r²SCAN+U can choose the wrong magnetic order, or give one to a crystal that really has none.", "With a U, an order of the d orbitals can distort a crystal far more than it really does."], "caution": "The crystal's structure or ground state is in some doubt; see the notes after the results.", "structure": {"cell": {"a": 7.337, "b": 7.37, "c": 7.373, "alpha": 61, "beta": 60.37, "gamma": 60.49}, "sites": [["Cs", "2i", 0.3744, 0.371, 0.375], ["Co", "1a", 0, 0, 0], ["Co", "1d", 0.5, 0, 0], ["V", "1b", 0, 0, 0.5], ["V", "1c", 0, 0.5, 0], ["F", "2i", 0.0547, 0.0832, 0.6724], ["F", "2i", 0.0586, 0.6714, 0.081], ["F", "2i", 0.0748, 0.6851, 0.6849], ["F", "2i", 0.3089, 0.3266, 0.9324], ["F", "2i", 0.3094, 0.9348, 0.3275], ["F", "2i", 0.3239, 0.9278, 0.9229]], "relaxed_in": "r²SCAN+U (U = 2.3 eV on Co and 1 eV on V)", "starting_structure": "a calculated one from the Alexandria database"}, "values": {"band_gap_eV": 3.58, "gap_type": "between opposite spins", "valence_top_at": "zone-boundary point k = (0, 0, 0.5)", "conduction_bottom_at": "zone-boundary point k = (0.5, 0.5, 0.5)", "least_direct_gap_eV": 3.62, "least_direct_gap_at": "zone-boundary point k = (0, 0, 0.5)", "sizes_of_the_largest_moments_within_atomic_spheres_μB": {"Co": 2.64, "V": 1.53}}, "ground_state": {"method": "r²SCAN+U", "program": "dft", "energy_above_hull_meV_per_atom": 0, "band_gap_eV": 1.88, "magnetic_order": "ferrimagnetic", "kind_of_order_is_decided_in_this_method": false}, "notes_on_the_results": {"notes": ["The valence top is in the spin of the positive moments, and the conduction bottom in the other.", "The remaining notes are on the crystal's structure and ground state.", "The crystal's relaxation began in space group Imma with 18 atoms in the primitive cell, and didn't keep that symmetry.", "The magnetic order is undecided, since the lowest states are too close to rank with confidence. Its opposed Co and V moments are equal, as in an antiferromagnet, and it counts as ferrimagnetic only because no symmetry relates their sites."]}, "run_times": {"this_property": ["HSE06 single point with band energies (18 atoms, 3×3×3 k-mesh, bands at 7 k-points, spin-polarised): 2.2 min on 16 vCPUs (Intel Xeon)."]}}